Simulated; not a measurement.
{"series": "Rh(CH2CHCH2)(CO)2* + O* → Rh(CH2CHCH)(CO)2* + OH*, on the clean faces of conductors", "what_changes": "the face", "about": "These values are gathered from the members' own records, and the series may have further members that aren't given here. A pair of members is compared in the methods that have both. The methods disagree on it if two put it in opposite orders, each by more than any stated margin, and it's otherwise too close to tell if one is within that margin. Signs are counted likewise. A percentage is null where the mean size is within the margin. Agreement between methods doesn't show that they're right.", "quantities": [{"quantity": "the reaction's energy, in eV", "methods_and_checks": ["Plane-wave PAW DFT. rev-vdW-DF2 made the structures and vibrations, from starts that learned potentials proposed, and r²SCAN+rVV10, optB88-vdW and RPBE are single points on those structures. optB88-vdW is close kin to rev-vdW-DF2, so their agreement shows little, and RPBE has no dispersion, so it binds large fragments too weakly. A star marks what is adsorbed. Each fragment is alone in its cell on a clean face, where a film that grows is crowded and rough. Energies are electronic, with no zero-point energy unless they say so. Against 9 binding energies of H, O and small molecules on Ru, Rh and Ir, derived from measurements, the mean absolute error was 0.33 eV (29% of the mean size) in rev-vdW-DF2, 0.49 (43%) in r²SCAN+rVV10, 0.33 (29%) in optB88-vdW and 0.29 (25%) in RPBE. In rev-vdW-DF2, all of them were too strong. RPBE's error is mostly that of NH₃ and two alkanes, which it binds too weakly or not at all. In rev-vdW-DF2, 7 differences between them of over 0.2 eV (0.61 on average) were 25% off, and 100% had the right sign. So rev-vdW-DF2 missed our pass mark (0.2 eV and 25%, with differences under 50% off and 85% right in sign). Trends between faces are barely tested. No measured case had a halogen, a precursor or a large ligand, or was on Mo or a compound. In all 26 whole reactions that were checked against tabulated enthalpies (of metal halides, carbonyls and RuO₄), all four methods put the way from the gaseous precursor to the film too far uphill, by a mean 1.6 to 1.9 eV a molecule (47% to 57% of the mean size). Their spread doesn't show this error, and how it's shared among the steps is unknown."], "members": [{"member": "Rh(100)", "rev-vdW-DF2": -0.26, "r²SCAN+rVV10": -0.23, "optB88-vdW": -0.3, "RPBE": -0.3}, {"member": "Rh(111)", "note": "Rh(CH2CHCH)(CO)2* has a ligand that touches its Rh only by another atom than the usual C, which is 2.67 Å away.", "rev-vdW-DF2": 0.11, "r²SCAN+rVV10": -0.03, "optB88-vdW": 0.23, "RPBE": 0.56}, {"member": "Rh(211)", "rev-vdW-DF2": -0.23, "r²SCAN+rVV10": -0.27, "optB88-vdW": -0.23, "RPBE": -0.19}], "agreement": {"margin": 0.05, "all methods but RPBE": {"on_each_member's_sign": {"agree": 2, "disagree": 0, "too_close_to_tell": 1}, "on_each_pair's_order": {"agree": 2, "disagree": 0, "too_close_to_tell": 1}}, "all methods": {"on_each_member's_sign": {"agree": 2, "disagree": 0, "too_close_to_tell": 1}, "on_each_pair's_order": {"agree": 2, "disagree": 0, "too_close_to_tell": 1}}, "r²SCAN+rVV10 against rev-vdW-DF2": {"on_each_member's_sign": {"agree": 2, "disagree": 0, "too_close_to_tell": 1}, "on_each_pair's_order": {"agree": 2, "disagree": 0, "too_close_to_tell": 1}, "mean_difference": -0.05, "mean_absolute_difference_as_percent_of_the_mean_size": 35.0, "mean_absolute_difference_in_changes_between_members_as_percent_of_their_mean_size": 45.9}, "optB88-vdW against rev-vdW-DF2": {"on_each_member's_sign": {"agree": 3, "disagree": 0}, "on_each_pair's_order": {"agree": 2, "disagree": 0, "too_close_to_tell": 1}, "mean_difference": 0.0267, "mean_absolute_difference_as_percent_of_the_mean_size": 26.7, "mean_absolute_difference_in_changes_between_members_as_percent_of_their_mean_size": 43.2}, "RPBE against rev-vdW-DF2": {"on_each_member's_sign": {"agree": 3, "disagree": 0}, "on_each_pair's_order": {"agree": 2, "disagree": 0, "too_close_to_tell": 1}, "mean_difference": 0.15, "mean_absolute_difference_as_percent_of_the_mean_size": 88.3, "mean_absolute_difference_in_changes_between_members_as_percent_of_their_mean_size": 132.4}}}, {"quantity": "the barrier, as the rise from the reactants to the highest of them, the top and the products, in eV", "methods_and_checks": ["Plane-wave PAW DFT. rev-vdW-DF2 made the structures and vibrations, from starts that learned potentials proposed, and r²SCAN+rVV10, optB88-vdW and RPBE are single points on those structures. optB88-vdW is close kin to rev-vdW-DF2, so their agreement shows little, and RPBE has no dispersion, so it binds large fragments too weakly. A star marks what is adsorbed. Each fragment is alone in its cell on a clean face, where a film that grows is crowded and rough. Energies are electronic, with no zero-point energy unless they say so. Against 15 barriers of small molecules on Ru, Rh, Ir and NiAl, derived from measurements (three are those of functionals that match molecular beams, one of them RPBE), the mean absolute error was 0.41 eV (46% of the mean size) in rev-vdW-DF2, 0.50 (55%) in r²SCAN+rVV10, 0.35 (39%) in optB88-vdW and 0.16 (18%) in RPBE. On average rev-vdW-DF2 put the 7 from the gas 0.56 eV (77%) too low, the 5 splittings on the surface 0.29 eV (31%) too low and the 3 recombinations 0.28 eV (22%) too high. In rev-vdW-DF2, 29 differences between them of over 0.2 eV (0.87 on average) were 58% off, and 86% had the right sign. So rev-vdW-DF2 missed our pass mark (0.2 eV and 25%, with differences under 50% off and 85% right in sign). RPBE met it. Trends between faces are barely tested. No measured case had a halogen, a precursor or a large ligand, or was on Mo or a silicide. In all 26 whole reactions that were checked against tabulated enthalpies (of metal halides, carbonyls and RuO₄), all four methods put the way from the gaseous precursor to the film too far uphill, by a mean 1.6 to 1.9 eV a molecule (47% to 57% of the mean size). Their spread doesn't show this error, and how it's shared among the steps is unknown."], "members": [{"member": "Rh(100)", "rev-vdW-DF2": 0.84, "r²SCAN+rVV10": 0.93, "optB88-vdW": 0.9, "RPBE": 0.88}, {"member": "Rh(111)", "note": "Rh(CH2CHCH)(CO)2* has a ligand that touches its Rh only by another atom than the usual C, which is 2.67 Å away.", "rev-vdW-DF2": 1.43, "r²SCAN+rVV10": 1.43, "optB88-vdW": 1.57, "RPBE": 1.77}, {"member": "Rh(211)", "rev-vdW-DF2": 1.49, "r²SCAN+rVV10": 1.54, "optB88-vdW": 1.52, "RPBE": 1.57}], "agreement": {"margin": 0.05, "all methods but RPBE": {"on_each_member's_sign": {"agree": 3, "disagree": 0}, "on_each_pair's_order": {"agree": 2, "disagree": 0, "too_close_to_tell": 1}}, "all methods": {"on_each_member's_sign": {"agree": 3, "disagree": 0}, "on_each_pair's_order": {"agree": 2, "disagree": 1}}, "r²SCAN+rVV10 against rev-vdW-DF2": {"on_each_member's_sign": {"agree": 3, "disagree": 0}, "on_each_pair's_order": {"agree": 3, "disagree": 0}, "mean_difference": 0.0467, "mean_absolute_difference_as_percent_of_the_mean_size": 3.7, "mean_absolute_difference_in_changes_between_members_as_percent_of_their_mean_size": 13.8}, "optB88-vdW against rev-vdW-DF2": {"on_each_member's_sign": {"agree": 3, "disagree": 0}, "on_each_pair's_order": {"agree": 2, "disagree": 0, "too_close_to_tell": 1}, "mean_difference": 0.0767, "mean_absolute_difference_as_percent_of_the_mean_size": 6.1, "mean_absolute_difference_in_changes_between_members_as_percent_of_their_mean_size": 16.9}, "RPBE against rev-vdW-DF2": {"on_each_member's_sign": {"agree": 3, "disagree": 0}, "on_each_pair's_order": {"agree": 2, "disagree": 1}, "mean_difference": 0.153, "mean_absolute_difference_as_percent_of_the_mean_size": 12.2, "mean_absolute_difference_in_changes_between_members_as_percent_of_their_mean_size": 46.2}}}]}